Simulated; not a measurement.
{"material": "amorphous Si₉₅Sr₅ oxide", "family": "silicate glasses and oxynitrides", "design": {"base": "Si", "second": "Sr", "second_percent": 5, "third": null, "third_percent": 0, "fourth": null, "fourth_percent": 0, "nitrogen": 0}, "nominal_atomic_percent": {"O": 66.1, "Si": 32.2, "Sr": 1.69}, "method": "One cell of this glass, which learned potentials quenched from the melt and DFT then relaxed. One cell's values scatter about the glass's. Springs kept the hot anions from pairing. So fast a quench leaves more disorder than a real glass has, and the composition may really crystallise or unmix. VASP then calculated the cells in r²SCAN+rVV10 at one k-point, without spin. A cell counts as relaxed if no force is over 0.15 eV/Å. A learned potential proposes how the ions follow a strain or a field, and directions in which it slides are pinned. That can leave one cell's modulus a fifth too high. The moduli are Voigt's averages, an upper bound. Neighbours are counted within 1.32 times the cation's usual distance to its three nearest anions, and their means are over the cations. The mean bond length averages each kind of bond's median. The formation energy is from the elements' crystals and molecules, whose runs had their own cutoff and k-meshes, with no correction. The electrons' responses are plain r²SCAN's. The spectrum is of independent electrons on a finer mesh, with the empty bands raised by HSE06's shift. Tauc's line is fitted where α is 30,000 to 200,000 per cm, and no gap is given where it ends well below the cells' lowest transitions. The index is at 633 nm, from ε∞ in a finite field, with that spectrum's dispersion.", "check_against_measurements": {"summary": "Against measurements on dense films and bulk glasses of oxides and oxynitrides, this method's mean error, and its root-mean-square error in a change, were: density 1% low and 5% (45 cases); Young's modulus 18% low and 21% (29 cases); index 1% high and 3% (34 cases); dielectric constant κ 3% low and 37% (76 cases); Tauc gap 13% low and 23% (31 cases, and 1 with no value). Over amorphous materials of all sorts, they were 1% high and 2% for 50 bond lengths, and 1% high and 13% for 53 coordination numbers. No formation energy or thermal conductivity was compared.", "properties": {"density": {"bar": "met", "least_change_taken_as_resolved": "12%"}, "Young's modulus": {"bar": "missed, with an error in a change of 21% (23% among films), against a bar of 11% and 64% for predicting no change", "least_change_taken_as_resolved": "26%"}, "refractive index": {"bar": "missed, with an error in a change of 4.1% among films, against a bar of 3.5% and 19% for predicting no change", "least_change_taken_as_resolved": "7%"}, "dielectric constant κ": {"bar": "missed, with an error in a change of 37% (45% among films), against a bar of 15% and 90% for predicting no change", "least_change_taken_as_resolved": "57%"}, "Tauc gap": {"bar": "missed, with an error in a change of 23%, against a bar of 9% and 39% for predicting no change", "least_change_taken_as_resolved": "26%"}, "mean bond length": {"bar": "missed, with an error in a change of 2.7% among films, against a bar of 2% and 22% for predicting no change", "least_change_taken_as_resolved": "4%"}, "mean coordination number": {"bar": "missed, with an error in a change of 13% (15% among films), against a bar of 10% and 69% for predicting no change", "least_change_taken_as_resolved": "17%"}}}, "atoms_in_the_cell": {"O": 66, "Si": 32, "Sr": 2}, "density_g_per_cm3": 2.345, "youngs_modulus_gpa": 59.905, "mean_coordination": 4.118, "mean_bond_length_angstrom": 1.733, "formation_energy_ev_per_atom": -2.979, "static_dielectric_constant": 4.599, "refractive_index": 1.48, "tauc_gap_ev": 7.227, "bulk_modulus_gpa": 41.852, "shear_modulus_gpa": 23.745, "electronic_dielectric_constant": 2.165, "hse06_gap_between_levels_at_gamma_ev": 5.735, "failures": [], "structure_from_the_learned_potential": {"cubic_cell_side_angstrom": 11.458, "positions_angstrom": {"O": [[3.076, 1.147, 5.795], [9.22, 8.474, 1.3], [1.001, 11.43, 9.687], [7.943, 5.987, 4.692], [3.14, 4.318, 1.826], [7.363, 2.145, 1.288], [0.327, 8.283, 1.104], [1.863, 10.387, 2.909], [10.183, 4.597, 4.386], [4.865, 7.616, 9.814], [4.036, 5.852, 8.118], [5.465, 0.457, 0.833], [6.056, 4.517, 7.116], [8.096, 11.25, 2.722], [6.998, 7.68, 2.357], [1.231, 7.673, 10.228], [10.502, 2.939, 8.602], [0.296, 9.205, 8.441], [9.517, 0.731, 0.695], [0.685, 4.718, 2.601], [10.8, 9.542, 3.206], [8.501, 3.91, 6.2], [9.661, 4.63, 1.863], [4.547, 3.308, 8.846], [5.099, 8.466, 4.061], [5.033, 9.981, 10.743], [0.587, 4.243, 7.024], [2.936, 11.271, 7.975], [10.059, 6.009, 6.526], [7.066, 2.031, 7.203], [9.448, 3.95, 10.852], [8.176, 6.123, 0.496], [11.199, 1.92, 6.154], [6.968, 8.266, 11.256], [3.14, 1.445, 10.083], [8.747, 1.581, 9.838], [10.012, 10.665, 9.987], [1.813, 6.11, 0.65], [3.28, 7.256, 5.491], [1.169, 8.521, 4.695], [7.087, 0.602, 4.946], [0.983, 6.02, 5.281], [5.063, 6.032, 2.868], [9.535, 0.033, 5.222], [5.09, 8.09, 7.014], [4.732, 8.194, 1.198], [5.154, 2.858, 11.326], [2.329, 6.658, 3.127], [2.909, 1.649, 1.695], [9.002, 1.879, 3.31], [5.303, 2.382, 5.299], [0.721, 6.699, 7.841], [5.146, 2.743, 2.466], [2.818, 8.223, 8.277], [10.751, 6.168, 11.337], [10.568, 6.855, 2.941], [10.749, 11.35, 7.563], [3.057, 3.074, 4.048], [7.547, 10.98, 10.856], [3.523, 3.783, 6.529], [5.279, 0.18, 6.808], [1.47, 2.068, 8.141], [3.673, 9.913, 5.749], [5.627, 0.924, 9.698], [7.985, 3.864, 8.784], [0.562, 10.97, 5.187]], "Si": [[10.676, 5.222, 3.009], [5.737, 2.042, 1.144], [5.38, 7.551, 2.684], [5.36, 8.416, 11.142], [3.709, 11.306, 6.546], [7.388, 3.619, 7.306], [5.971, 11.29, 10.843], [7.862, 7.661, 1.004], [4.372, 8.446, 5.54], [3.691, 2.606, 5.424], [10.568, 8.312, 2.199], [2.148, 0.853, 8.933], [1.936, 7.125, 4.617], [2.05, 5.444, 2.097], [8.467, 0.528, 4.157], [4.526, 4.402, 7.641], [8.53, 1.158, 1.898], [0.8, 9.914, 3.945], [9.195, 3.095, 9.515], [10.916, 0.328, 6.004], [8.991, 0.243, 10.683], [11.233, 10.637, 8.918], [4.253, 7.456, 8.292], [0.644, 7.047, 0.103], [0.177, 2.778, 7.462], [6.199, 1.278, 6.083], [9.53, 5.227, 0.357], [4.605, 2.177, 9.96], [9.094, 5.245, 5.439], [3.446, 2.881, 2.482], [1.277, 7.944, 8.655], [0.194, 5.756, 6.656]], "Sr": [[6.928, 4.704, 3.048], [2.788, 10.963, 0.968]]}}, "structure_relaxed_by_dft": {"cubic_cell_side_angstrom": 11.467, "positions_angstrom": {"O": [[3.076, 1.142, 5.803], [9.232, 8.482, 1.303], [0.995, 11.443, 9.701], [7.969, 6.015, 4.68], [3.154, 4.332, 1.83], [7.368, 2.138, 1.283], [0.332, 8.288, 1.105], [1.881, 10.392, 2.927], [10.199, 4.603, 4.39], [4.871, 7.625, 9.825], [4.038, 5.852, 8.134], [5.462, 0.461, 0.835], [6.049, 4.515, 7.111], [8.109, 11.252, 2.72], [7.008, 7.697, 2.363], [1.219, 7.67, 10.229], [10.506, 2.933, 8.604], [0.299, 9.221, 8.449], [9.53, 0.734, 0.694], [0.695, 4.728, 2.599], [10.818, 9.55, 3.212], [8.487, 3.92, 6.175], [9.676, 4.625, 1.863], [4.548, 3.294, 8.838], [5.105, 8.459, 4.074], [5.033, 9.985, 10.766], [0.596, 4.256, 7.049], [2.937, 11.286, 7.988], [10.067, 5.999, 6.536], [7.07, 2.033, 7.2], [9.446, 3.957, 10.853], [8.189, 6.133, 0.506], [11.225, 1.93, 6.16], [6.976, 8.274, 11.268], [3.143, 1.441, 10.102], [8.741, 1.586, 9.849], [10.011, 10.676, 9.989], [1.825, 6.123, 0.651], [3.278, 7.256, 5.5], [1.171, 8.529, 4.707], [7.085, 0.609, 4.937], [0.973, 6.024, 5.276], [5.086, 6.031, 2.87], [9.538, 0.054, 5.237], [5.093, 8.088, 7.024], [4.742, 8.187, 1.205], [5.166, 2.864, 11.329], [2.332, 6.673, 3.129], [2.923, 1.661, 1.684], [9.005, 1.884, 3.312], [5.297, 2.381, 5.302], [0.729, 6.72, 7.829], [5.153, 2.748, 2.469], [2.824, 8.234, 8.294], [10.765, 6.165, 11.359], [10.58, 6.858, 2.935], [10.771, 11.373, 7.57], [3.053, 3.072, 4.046], [7.547, 10.991, 10.877], [3.514, 3.785, 6.53], [5.28, 0.176, 6.808], [1.475, 2.075, 8.162], [3.669, 9.913, 5.761], [5.624, 0.917, 9.706], [7.996, 3.873, 8.771], [0.559, 10.981, 5.194]], "Si": [[10.691, 5.224, 3.008], [5.74, 2.047, 1.145], [5.393, 7.555, 2.69], [5.366, 8.417, 11.158], [3.707, 11.31, 6.556], [7.388, 3.623, 7.297], [5.971, 11.297, 10.857], [7.872, 7.672, 1.009], [4.374, 8.444, 5.552], [3.684, 2.605, 5.427], [10.582, 8.321, 2.201], [2.146, 0.856, 8.951], [1.933, 7.129, 4.623], [2.063, 5.456, 2.099], [8.472, 0.528, 4.159], [4.52, 4.401, 7.644], [8.54, 1.16, 1.897], [0.805, 9.923, 3.957], [9.196, 3.096, 9.515], [10.927, 0.34, 6.009], [8.991, 0.246, 10.691], [11.237, 10.652, 8.926], [4.256, 7.457, 8.305], [0.648, 7.051, 0.102], [0.185, 2.786, 7.475], [6.2, 1.276, 6.082], [9.537, 5.226, 0.357], [4.608, 2.177, 9.967], [9.104, 5.255, 5.436], [3.455, 2.89, 2.481], [1.278, 7.958, 8.659], [0.196, 5.76, 6.661]], "Sr": [[6.939, 4.697, 3.073], [2.792, 10.98, 0.982]]}}, "run_times": ["melt and quench on the learned potential PET-MAD-S 1.6 (with VASP's single points, to correct its pressure), 6 runs (100 to 101 atoms): 6,493 to 7,587 s each on 4 vCPUs (AMD EPYC).", "r²SCAN+rVV10 relaxation in VASP, 6 runs (100 to 101 atoms): 298 to 774 s each on 16 vCPUs (AMD EPYC, Intel Xeon).", "r²SCAN response to a field in VASP, 4 runs (100 to 101 atoms): 816 to 1,301 s each on 16 vCPUs (AMD EPYC, Intel Xeon).", "r²SCAN response to a field in VASP (again, by damped steps, as the Born charges had missed their sum rule), 4 runs (100 to 101 atoms): 1,382 to 2,436 s each on 16 vCPUs (AMD EPYC, Intel Xeon).", "r²SCAN+rVV10 force constants in VASP, 4 runs (100 to 101 atoms): 527 to 655 s each on 16 vCPUs (AMD EPYC, Intel Xeon).", "r²SCAN+rVV10 elastic constants in VASP, 6 runs (100 to 101 atoms): 516 to 1,176 s each on 16 vCPUs (AMD EPYC, Intel Xeon).", "HSE06 levels in VASP, 4 runs (100 to 101 atoms): 149 to 200 s each on 16 vCPUs (AMD EPYC).", "r²SCAN optical spectrum in VASP, 4 runs (100 to 101 atoms): 349 to 766 s each on 16 vCPUs (AMD EPYC, Intel Xeon)."]}